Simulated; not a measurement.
{"formula": "Pt2Se3", "space_group": "R-3m", "property": "relaxed structure and formation energy", "method": {"name": "r²SCAN+rVV10", "program": "our DFT code", "known_error": "On layered crystals in our tests, it missed measured formation enthalpies by 0.08 eV per atom and volumes by 1.9% on average. Its competing phases and elements may have used any of our builds. Put on one zero, their energies agreed within 0.13 meV per atom in nine of ten, but about one magnetic run in fifty ended in another state."}, "notes": ["A learned potential took the relaxation's first steps, and DFT finished it. No distortion of lower symmetry was looked for, except any that an order of spins or orbitals brings, so the crystal may be unstable against one.", "The values with spin–orbit coupling rest on a further run, with no atom moved. All the others leave it out. In our tests on six compounds, our DFT code and VASP differed by 0.01 eV per atom on average in the coupling's effect on the formation energy.", "The hull is built from a list of measured and predicted phases of these elements, in the same method. Most of those were relaxed by a learned potential and then loosely by DFT, which in a few left the potential's cell as it was.", "In our tests the cohesive energies of 22 transition metals missed by 0.4 eV per atom on average, and a compound carries its elements' errors in proportion.", "The states at the Fermi level are averaged over about 0.1 eV.", "A label such as Pt1 counts that element's sites, in the structure's order.", "The formation energy is relative to fcc Pt and trigonal Se.", "Our list of phases has no other structure of this formula, so none was compared."], "values": {"formation_energy_eV_per_atom": -0.403, "energy_above_hull_meV_per_atom": 16, "cohesive_energy_eV_per_atom": 4.47, "band_gap_eV": 0.0, "states_at_fermi_level_per_eV_per_atom": 0.24, "unenhanced_sommerfeld_coefficient_mJ_per_K2_per_mol_of_atoms": 0.57, "density_g_per_cm3": 10.29, "volume_Å3_per_atom": 20.25, "magnetic_order": "none", "formation_energy_with_spin_orbit_eV_per_atom": -0.392, "band_gap_with_spin_orbit_eV": 0.0, "states_at_fermi_level_with_spin_orbit_per_eV_per_atom": 0.25, "dimensions_of_bonding": 2, "is_polar": false, "nearest_neighbours_Å": {"Pt–Se": 2.44}, "neighbours": {"Pt1": "6 Se (3 at 2.51 and 3 at 2.52 Å) [PtSe₆ octahedron, angles 84 to 96°]", "Pt2": "3 Se at 2.44 Å and 3 Pt at 2.68 Å", "Se1": "3 Pt at 2.52 Å", "Se2": "3 Pt at 2.51 Å", "Se3": "3 Pt at 2.44 Å"}, "lowest_mixture_of_other_formulas": [{"formula": "PtSe2", "space_group": "P-3m1", "share_of_atoms": 0.7, "formation_energy_eV_per_atom": -0.443, "structure_is_from": "the Materials Project"}, {"formula": "Pt5Se4", "space_group": "P2_1/c", "share_of_atoms": 0.3, "formation_energy_eV_per_atom": -0.362, "structure_is_from": "the Materials Project"}], "energy_above_that_mixture_meV_per_atom": 16}, "structure": {"cell": {"a": 3.74, "c": 50.134}, "sites": [["Pt", "6c", 0, 0, 0.0517], ["Pt", "6c", 0, 0, 0.1508], ["Se", "6c", 0, 0, 0.2558], ["Se", "6c", 0, 0, 0.3594], ["Se", "6c", 0, 0, 0.4615]], "relaxed_in": "r²SCAN+rVV10", "before_relaxation": {"source": "a calculated one, made by putting other elements into a structure from the Materials Project or the Crystallography Open Database and relaxing it with the learned potential PET-OMat", "space_group": "R-3m", "cell": {"a": 3.797, "c": 51.303}, "sites": [["Pt", "6c", 0, 0, 0.0519], ["Pt", "6c", 0, 0, 0.1511], ["Se", "6c", 0, 0, 0.2564], ["Se", "6c", 0, 0, 0.3602], ["Se", "6c", 0, 0, 0.4628]]}}, "notes_on_the_results": {"notes": ["Through its 6 Se, Pt1 shares edges with 6 Pt. Through its 3 Se, Pt2 shares corners with 6 Pt (Pt–Se–Pt 100°).", "The strongest bonds, judged by their lengths, form layers, and the shortest contact between those is Se–Se at 3.33 Å.", "The relaxed crystal is itself among the listed phases, one built by analogy with a form of Pt₂Te₃.", "No lower state came from starting with parallel or opposed spins.", "Its electrons could fill whole bands, but these overlap the next by at least 1.83 eV."]}, "run_times": {"relaxation_and_ground_state": ["The learned potential PET-MAD, first guess at the structure, which DFT may not use (10 atoms): 11 s on 4 vCPUs (AMD EPYC).", "Our DFT code, r²SCAN+rVV10 single point, 7 runs (10 atoms): from 10 s (200 k-points, light settings) to 19 s (196 k-points, spin-polarised, light settings) on 4 vCPUs (AMD EPYC), summing to 91 s.", "Our DFT code, r²SCAN+rVV10 single point, 3 runs (20 atoms, spin-polarised, light settings): from 12 s to 22 s (both of those: 100 k-points) on 16 vCPUs (AMD EPYC), summing to 54 s.", "Our DFT code, r²SCAN+rVV10 relaxation, 2 runs (10 atoms): 14 s (484 k-points, 4 steps) and 15 s (200 k-points, 8 steps) on 16 vCPUs (AMD EPYC).", "Our DFT code, r²SCAN+rVV10 single point with band energies (10 atoms, 256 k-points, bands at 148 k-points): 12 s on 16 vCPUs (AMD EPYC).", "Our DFT code, r²SCAN+rVV10 single point with density of states (10 atoms, 121 k-points, 968-point k-mesh for the density of states): 9 s on 16 vCPUs (AMD EPYC).", "Our DFT code, r²SCAN+rVV10+SOC single point with density of states (10 atoms, 121 k-points, 968-point k-mesh for the density of states): 24 s on 16 vCPUs (AMD EPYC).", "Together these used 41 vCPU-minutes."]}}